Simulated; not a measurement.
{"formula": "ErYO2Se", "space_group": "P3m1", "property": "relaxed structure and formation energy", "method": {"name": "r²SCAN", "program": "our DFT code", "known_error": "On compounds of trivalent lanthanides with 4f in the core in our tests, it missed measured volumes by 1.5% and five formation enthalpies by 0.1 eV per atom on average. Its competing phases and elements may have used any of our builds. Put on one zero, their energies agreed within 0.13 meV per atom in nine of ten, but about one magnetic run in fifty ended in another state."}, "notes": ["A learned potential took the relaxation's first steps, and DFT finished it. No distortion of lower symmetry was looked for, except any that an order of spins or orbitals brings, so the crystal may be unstable against one.", "The hull is built from a list of measured and predicted phases of these elements, in the same method. Most of those were relaxed by a learned potential and then loosely by DFT, which in a few left the potential's cell as it was.", "A label such as O1 counts that element's sites, in the structure's order.", "Our list of phases has no other structure of this formula, so none was compared.", "Er is calculated as trivalent, with its 4f electrons held in the core, so their moment and levels are left out. Its PAW file is pslibrary's, regenerated with an added f projector that was set by agreement with VASP.", "Holding 4f in the core leaves false steps in formation energy from one lanthanide to the next. In our tests against measurement, and relative to La₂O₃, the sesquioxides in plain r²SCAN are bound too weakly by 0.4 eV for each Pr, 0.25 for Nd and 0.1 for Sm, and too strongly by up to 0.1 for Tb to Er and 0.2 for Tm. Gd's and Lu's, with 4f in the valence, are 0.15 and 0.2 too weak on that scale. The steps are smaller in alloys. The energy above the hull mostly cancels these steps. A frozen 4f shell overstates the lanthanides' contraction. In our r²SCAN tests against measured cells, insulators' volumes were typically 2% too large with Pr or Nd and 1 to 2% too small with Dy to Tm, against 0.5% too large with Y, La or Lu.", "The gap in r²SCAN is usually too narrow, but the 4f levels that are left out, above all Pr's and Tb's, can really lie inside a wide gap, and make the real one narrower still."], "values": {"formation_energy_eV_per_atom": -3.45, "energy_above_hull_meV_per_atom": 2, "band_gap_eV": 2.56, "gap_is_direct": false, "least_direct_gap_eV": 2.81, "density_g_per_cm3": 7.19, "volume_Å3_per_atom": 16.97, "magnetic_order_without_4f_moments": "none", "dimensions_of_bonding": 3, "is_polar": true, "nearest_neighbours_Å": {"Er–O": 2.24, "Y–O": 2.27, "Er–Se": 2.95}, "neighbours": {"Er": "4 O (1 at 2.24 and 3 at 2.26 Å) and 3 Se at 2.95 Å", "Y": "4 O (3 at 2.27 and 1 at 2.28 Å) and 3 Se at 2.96 Å", "O1": "1 Er at 2.24 Å and 3 Y at 2.27 Å", "O2": "3 Er at 2.26 Å and 1 Y at 2.28 Å", "Se": "3 Er at 2.95 Å and 3 Y at 2.96 Å"}, "shortest_distances_of_other_pairs_Å": {"Er–Y": 3.58, "Er–Er": 3.81, "Y–Y": 3.81}, "lowest_mixture_of_other_formulas": [{"formula": "Er2O2Se", "space_group": "P-3m1", "share_of_atoms": 0.5, "formation_energy_eV_per_atom": -3.482, "structure_is_from": "the Materials Project"}, {"formula": "Y2O2Se", "space_group": "P-3m1", "share_of_atoms": 0.5, "formation_energy_eV_per_atom": -3.421, "structure_is_from": "the Materials Project"}], "energy_above_that_mixture_meV_per_atom": 2}, "structure": {"cell": {"a": 3.805, "c": 6.764}, "sites": [["Er", "1a", 0, 0, 0], ["Y", "1b", "1/3", "2/3", 0.4169], ["O", "1a", 0, 0, 0.3305], ["O", "1b", "1/3", "2/3", 0.0799], ["Se", "1c", "2/3", "1/3", 0.71]], "relaxed_in": "r²SCAN", "before_relaxation": {"source": "a calculated one from the Open Quantum Materials Database", "space_group": "P3m1", "cell": {"a": 3.806, "c": 6.743}, "sites": [["Er", "1a", 0, 0, 0], ["Y", "1b", "1/3", "2/3", 0.4198], ["O", "1a", 0, 0, 0.3327], ["O", "1b", "1/3", "2/3", 0.0794], ["Se", "1c", "2/3", "1/3", 0.7109]]}}, "notes_on_the_results": {"notes": ["Through its 4 O and 3 Se, Er shares edges with 6 Er and 6 Y, and corners with 3 Y. Through its 4 O and 3 Se, Y shares edges with 6 Er and 6 Y, and corners with 3 Er.", "The formation energy is relative to hcp Er (taken without spin, though weak 5d moments would lower that metal by about 20 meV per atom in r²SCAN with 4f frozen), hcp Y (ferromagnetic in r²SCAN, unlike the real metal; the moments lower that metal by about 40 meV per Y atom), O₂ molecules and trigonal Se.", "No moments survive from a start with parallel spins.", "The band gap is indirect, from A to K. The least direct gap lies at Γ."]}, "run_times": {"relaxation_and_ground_state": ["The learned potential PET-OMat, first guess at the structure, which DFT may not use (5 atoms): 9 s on 4 vCPUs (Intel Xeon).", "Our DFT code, r²SCAN single point, 2 runs (5 atoms): 4 s (144 k-points, spin-polarised) and 9 s (576 k-points) on 4 vCPUs (AMD EPYC).", "Our DFT code, r²SCAN relaxation (5 atoms, 144 k-points, 6 steps): 5 s on 4 vCPUs (AMD EPYC).", "Our DFT code, r²SCAN single point with band energies, 2 runs (5 atoms, 144 k-points): 4 s (bands at 20 k-points) and 7 s (bands at 111 k-points) on 4 vCPUs (AMD EPYC).", "Together these used 2.5 vCPU-minutes."]}}